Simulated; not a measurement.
{"property": "core-level binding energies and their shifts (XPS)", "surface": "hydroxylated hexagonal La₂O₃(0001), with 10.0 OH per nm²", "species": "HCOOH (formic acid), adsorbed whole. 2 of its O are each bonded to 1 La of the surface; its C is bonded to 1 O of the surface. It donates 1 hydrogen bond and accepts 1 hydrogen bond. Within the slab 2 La–O bonds opened and 1 La–O bond formed.", "structure_from": "r²SCAN+rVV10 in our DFT code relaxed it, after a search with a learned potential. It's the lowest structure found in which the adsorbate stays whole, but the search also met a lower product of a reaction. In that functional it lies at -0.68 eV from the clean slab and the free adsorbate.", "series": ["Core levels after adsorption of HCOOH on hydroxylated crystalline oxides, changing the oxide"], "slab": "The slab was cut from the bulk crystal, with 2 layers of five planes, of which the lowest is held. Water was split on it, at places that were sought with the learned potential PET-MAD and ranked in r²SCAN+rVV10. Its top layer is an oxyhydroxide, with one OH in twelve buried. Its back is bare and relaxed. Here its cell has 62 O, 36 La, 14 H and C in all, on 1.20 nm², which makes 0.83 of the added species per nm². The ending has many forms. This is the lowest that a search found in this cell, and an adsorbate may bring about a lower one. The clean face is metastable, as a rearranged form of a slab of 108 atoms lies about 0.2 eV lower in r²SCAN+rVV10.", "definition": "A binding energy is the energy that takes one electron out of that atom's core shell, with the other electrons relaxed and the nuclei held, as in the main line of an X-ray photoelectron spectrum (XPS). It counts from the clean face's vacuum level, with the substrate's own lines held where they are on the clean face, as spectra are aligned in practice. A measured spectrum counts from the sample's Fermi level, and so lies several eV lower, so it's the distances between the lines here, the substrate's included, that compare with one. A shift is this line less the other, so that a positive one is a higher binding energy. Its initial-state part is the change in the depth of the shell's Kohn–Sham level without a hole, and its final-state part is the rest, which is negative where the hole is better screened. Satellites, multiplets and vibrations are left out.", "method": "Plane-wave PAW DFT in VASP 6.6.1, in r²SCAN, HSE06 and PBEsol, all on that one structure, with a cutoff of 450 eV, real-space projectors, Gaussian smearing of 0.05 eV, the Γ point, and the Coulomb kernel cut off across the vacuum. The PAW files are O, La, H and C. Each energy is the difference of two self-consistent total energies, with and without the hole (ΔSCF). The hole is spherical and has no spin, and the rest of the core is frozen. The runs have no spin. The electron leaves the slab. Our own classical correction turns the thin slab, with a hole in every cell, into a thick solid with one hole. It treats the hole as a charge in a layered dielectric (after Komsa and Pasquarello, Phys. Rev. Lett. 110, 095505, 2013), whose permittivity is the slab's own answer to a field in r²SCAN. With a hole the bands' fillings are held, with few or no empty bands, so VASP's warnings of too few bands and of their order are expected. The energy is minimised until a step gains under 3 meV, or for at most 16 steps (twice, if those still gain over 30), in PBEsol from the ground state's orbitals, and then in each other functional from the last one's. That aims at the state which grows out of the ground state, though where the hole pulls an empty level down, electrons can drift into it. Charges are Bader's, from critic2, and count the hole's own. They're only a rough guide to a shift, since a hole makes its atom's basin swell, and the border between two atoms of one element moves easily. So a species' gain of Bader electrons overstates what the hole draws from the slab, most of all where its atom is bonded to the surface. A bond here is a distance within about 0.4 Å of the sum of two covalent radii.", "scale": "The calculation gives only differences, so each functional is made to match one measured line of each element, which no shift depends on: O 1s at 539.9 eV in H2O gas (as given by Ozaki et al., 2016); C 1s at 290.84 eV in CH4 gas (as given by Wang and Chong, 2025).", "known_errors": "Our lab check was on OH, water and small molecules on oxides, half of them on TiO₂. r²SCAN missed 14 measured shifts between two lines of one element in one sample by 0.30 eV on average, or 11% of their mean size (HSE06 by 0.31 eV and PBEsol by 0.29 eV), and by 1.1 at most, and had the right sign in 14 of the 14 of 0.2 eV or more. It missed 4 distances between lines of unlike elements by 0.34 eV on average, or 0.16% (HSE06 by 0.26 eV and PBEsol by 0.53 eV), and by 0.5 at most. That met our own marks. It had no case like this one, with such a species on this sort of substrate, so these values' errors may be larger. On the molecules by which we chose the PAW files, r²SCAN's shifts differed on average from those of all-electron PySCF, whose whole core relaxes, by 0.03 eV for O (2%; 8 molecules; 0.05 eV in the final-state part alone) and 0.05 eV for C (1%; 10 molecules; 0.03 eV in the final-state part alone). In tests on a few insulators and semiconductors, a line moved by 0.03 eV on average and 0.16 at most with the holes twice as far apart, at the same coverage (21 holes, in PBEsol); by 0.03 eV on average and 0.10 at most with a thicker slab (9 holes, in PBEsol); by 0.01 eV on average and 0.08 at most with a finer k-mesh (15 holes, in PBEsol); by 0.03 eV on average and 0.13 at most with a cutoff of 600 eV and exact projectors (9 holes, in r²SCAN). Between our thin slabs of one compound, the distance of the substrate's own lines from each other varies by up to about 0.4 eV (0.7 in SrTiO₃). No shift of a surface species from a free molecule was checked against measurements, and such a one also has the error of the face's vacuum level. The lines are for this coverage, and include the field of the species in the other cells. In three PBEsol tests outside metals, a quarter of the coverage moved a line by 0.14 to 0.37 eV, or 14 to 27% of the species' change to the vacuum level. A line also depends on its structure: bonds 0.02 Å shorter moved one molecule's Hf 4f by 0.22 eV.", "not_calculated": "La's line, which charge transfer splits in two.", "substrate": {"about": "Its own lines are of a hole on one atom near the clean slab's middle, which is only 6 Å under its outermost atoms, moved by their initial-state shifts to the mean of that element's atoms there.", "doubt": "The energy of the hole in O was slow to settle, so such a line, and the shifts from it, are less sure.", "binding_energy_eV": {"O 1s": {"r²SCAN": 532.08, "HSE06": 532.0, "PBEsol": 532.34}}, "standard_deviation_of_those_atoms'_levels_in_r²SCAN_eV": {"O": 0.11}, "electronic_permittivity_in_the_slab's_middle_in_r²SCAN": 4.2, "change_of_the_vacuum_level_from_the_clean_face's_in_r²SCAN_eV": 0.37}, "lines": [{"line": "O 1s", "atom": "O1", "which_is": "O in HCOOH, bonded to C, and to La of the surface", "atoms_like_it_with_itself": 1, "bond_lengths_ang": {"C": [1.29], "surface La": [2.6]}, "hydrogen_bonds": ["accepted from O, 2.07 Å from the H"], "height_over_the_clean_face's_outermost_heavy_atom_ang": 0.5, "doubt": "Its energy was slow to settle, as La₂O₃'s is without a hole too, and so is a little less sure.", "binding_energy_eV": {"r²SCAN": 534.45, "HSE06": 534.38, "PBEsol": 534.54}, "shifts": [{"from": "the substrate's own line", "eV": {"r²SCAN": 2.37, "HSE06": 2.37, "PBEsol": 2.2}, "initial-state_part_in_r²SCAN_eV": 0.85, "final-state_part_in_r²SCAN_eV": 1.52}, {"from": "free HCOOH's O bonded to C", "eV": {"r²SCAN": -4.42, "HSE06": -4.5, "PBEsol": -4.42}, "initial-state_part_in_r²SCAN_eV": -2.37, "final-state_part_in_r²SCAN_eV": -2.05}], "in_r²SCAN": {"bader_charge_without_and_with_the_hole_e": [-1.33, -0.75], "species'_gain_of_bader_electrons_with_the_hole": 0.28, "correction_for_the_hole's_images_already_included_eV": 3.08}}, {"line": "C 1s", "atom": "C2", "which_is": "C in HCOOH, bonded to H and 2 O, and to O of the surface", "atoms_like_it_with_itself": 1, "bond_lengths_ang": {"H": [1.1], "O": [1.29, 1.45], "surface O": [1.51]}, "height_over_the_clean_face's_outermost_heavy_atom_ang": 0.9, "doubt": "Its energy was slow to settle, as La₂O₃'s is without a hole too, and so is a little less sure.", "binding_energy_eV": {"r²SCAN": 292.7, "HSE06": 292.89, "PBEsol": 292.54}, "shifts": [{"from": "free HCOOH's C bonded to H and 2 O", "eV": {"r²SCAN": -3.03, "HSE06": -3.03, "PBEsol": -3.05}, "initial-state_part_in_r²SCAN_eV": -0.9, "final-state_part_in_r²SCAN_eV": -2.13}], "in_r²SCAN": {"bader_charge_without_and_with_the_hole_e": [1.61, 0.45], "species'_gain_of_bader_electrons_with_the_hole": 0.57, "correction_for_the_hole's_images_already_included_eV": 3.14}}, {"line": "O 1s", "atom": "O3", "which_is": "O in HCOOH, bonded to H and C, and to La of the surface", "atoms_like_it_with_itself": 1, "bond_lengths_ang": {"H": [0.99], "C": [1.45], "surface La": [2.64]}, "hydrogen_bonds": ["donated to O, 1.73 Å from the H"], "height_over_the_clean_face's_outermost_heavy_atom_ang": 0.7, "doubt": "Its energy was slow to settle, as La₂O₃'s is without a hole too, and so is a little less sure.", "binding_energy_eV": {"r²SCAN": 535.97, "HSE06": 535.99, "PBEsol": 535.97}, "shifts": [{"from": "the substrate's own line", "eV": {"r²SCAN": 3.88, "HSE06": 3.98, "PBEsol": 3.63}, "initial-state_part_in_r²SCAN_eV": 2.25, "final-state_part_in_r²SCAN_eV": 1.63}, {"from": "free HCOOH's O bonded to H and C", "eV": {"r²SCAN": -4.79, "HSE06": -4.76, "PBEsol": -4.8}, "initial-state_part_in_r²SCAN_eV": -2.58, "final-state_part_in_r²SCAN_eV": -2.21}], "in_r²SCAN": {"bader_charge_without_and_with_the_hole_e": [-1.26, -0.77], "species'_gain_of_bader_electrons_with_the_hole": 0.28, "correction_for_the_hole's_images_already_included_eV": 3.08}}, {"line": "O 1s", "atom": "O4", "which_is": "surface O bonded to H and 2 La, and to C of the species", "atoms_like_it_with_itself": 1, "bond_lengths_ang": {"H": [0.98], "La": [2.84, 2.88], "species C": [1.51]}, "hydrogen_bonds": ["donated to O, 2.02 Å from the H"], "height_over_the_clean_face's_outermost_heavy_atom_ang": 0.1, "doubt": "Its energy was slow to settle, as La₂O₃'s is without a hole too, and so is a little less sure.", "binding_energy_eV": {"r²SCAN": 536.15, "HSE06": 536.16, "PBEsol": 536.11}, "shifts": [{"from": "the substrate's own line", "eV": {"r²SCAN": 4.07, "HSE06": 4.15, "PBEsol": 3.77}, "initial-state_part_in_r²SCAN_eV": 2.56, "final-state_part_in_r²SCAN_eV": 1.51}], "in_r²SCAN": {"bader_charge_without_and_with_the_hole_e": [-1.22, -0.77], "correction_for_the_hole's_images_already_included_eV": 3.03}}, {"line": "O 1s", "atom": "O5", "which_is": "surface O bonded to 4 La", "atoms_like_it_with_itself": 1, "bond_lengths_ang": {"La": [2.43, 2.46, 2.51, 2.97]}, "height_over_the_clean_face's_outermost_heavy_atom_ang": -3.1, "doubt": "Its energy was slow to settle, as La₂O₃'s is without a hole too, and so is a little less sure.", "binding_energy_eV": {"r²SCAN": 531.81, "HSE06": 531.72, "PBEsol": 532.05}, "shifts": [{"from": "the substrate's own line", "eV": {"r²SCAN": -0.27, "HSE06": -0.28, "PBEsol": -0.29}, "initial-state_part_in_r²SCAN_eV": -0.14, "final-state_part_in_r²SCAN_eV": -0.13}], "in_r²SCAN": {"bader_charge_without_and_with_the_hole_e": [-1.4, -0.85], "correction_for_the_hole's_images_already_included_eV": 2.74}}, {"line": "O 1s", "atom": "O6", "which_is": "surface O bonded to H and 2 La", "atoms_like_it_with_itself": 1, "bond_lengths_ang": {"H": [0.96], "La": [2.47, 2.63]}, "hydrogen_bonds": ["accepted from O, 1.73 Å from the H"], "height_over_the_clean_face's_outermost_heavy_atom_ang": 0.2, "doubt": "Its energy was slow to settle, as La₂O₃'s is without a hole too, and so is a little less sure.", "binding_energy_eV": {"r²SCAN": 534.57, "HSE06": 534.52, "PBEsol": 534.63}, "shifts": [{"from": "the substrate's own line", "eV": {"r²SCAN": 2.49, "HSE06": 2.52, "PBEsol": 2.29}, "initial-state_part_in_r²SCAN_eV": 0.99, "final-state_part_in_r²SCAN_eV": 1.5}], "in_r²SCAN": {"bader_charge_without_and_with_the_hole_e": [-1.35, -0.81], "correction_for_the_hole's_images_already_included_eV": 3.02}}], "agreement_of_the_functionals": {"shifts_whose_sign_they_agree_on": 8, "shifts_whose_sign_they_disagree_on": 0, "their_mean_span": "0.16 eV, or 5% of the shifts' mean size"}, "clean_face's_top_atoms'_binding_energies_in_r²SCAN_eV": ["O bonded to H and 2 La, 0.0 Å deep: 534.17", "O bonded to H and 3 La, 0.3 Å deep: 534.66", "O bonded to 4 La, 2.4 Å deep: 532.16", "O bonded to 6 La, 3.3 Å deep: 531.82", "O bonded to 5 La, 3.2 Å deep: 531.90"], "structure": {"about": "In Å, with z along the outward normal. The atoms with lines are numbered, and the rest of the species and the slab's nearest atoms follow.", "cell_ang": [[11.786, 0.0, 0.0], [-5.893, 10.207, 0.0], [0.0, 0.0, 24.0]], "atoms": ["O1 0.00 0.00 0.00", "C2 -1.12 -0.49 0.41", "O3 -2.29 0.34 0.18", "O4 -1.50 -1.72 -0.38", "O5 -1.06 -1.59 -3.61", "O6 -2.56 2.90 -0.34", "H -2.12 1.32 0.22", "H -1.16 -0.80 1.47", "H -2.70 3.53 0.37", "H -2.44 -1.90 -0.21", "H 0.83 -1.81 -0.56", "H -4.39 1.09 -0.40", "H 1.04 2.10 0.11", "La -0.62 -3.60 -2.32", "La -2.63 -2.33 -5.34", "La -0.72 3.43 -1.90", "La -2.61 -0.02 -2.42", "La 1.40 0.27 -2.17", "La -4.35 3.42 -2.19", "H -4.47 -1.24 0.03", "O 1.19 -2.07 -1.42", "O -4.33 -1.59 -0.85", "O -0.61 1.21 -2.81", "O -4.77 1.19 -1.28", "O 1.28 2.57 -0.69", "La 1.28 -2.28 -5.32", "H -2.68 -4.41 0.03", "O -2.65 -4.48 -0.93", "O -0.65 -3.42 -6.09", "O -2.56 -4.31 -3.83", "O -2.40 4.67 -2.95", "La -0.70 1.12 -5.29"]}, "run_times": ["the ground state of a slab in VASP, in PBEsol and then r²SCAN and then HSE06, with its answer to a field (113 atoms): 5,493 s on 16 vCPUs (AMD EPYC).", "a core hole of a slab in VASP, in PBEsol and then r²SCAN and then HSE06, 6 runs (113 atoms): 1,805 to 3,868 s each on 16 vCPUs (AMD EPYC, Intel Xeon)."]}